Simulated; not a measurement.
{"formula": "Zr2Si2SeS", "space_group": "P4mm", "property": "plasma frequency and Fermi velocity", "method": {"name": "r²SCAN", "program": "The DFT code and BoltzTraP2 26.3.1", "known_error": "In our tests on 28 metals, its plasma frequencies missed the measured ones by 13% in the median and were mostly too high, most of all in the magnets Fe and FeSn, at 1.7 and 2.6 times the measured."}, "caution": "Some of these results are doubtful; see the notes after them.", "values": {"plasma_frequency_eV": null, "rms_fermi_velocity_1e5_m_per_s": null, "resistivity_times_mean_free_path_1e-16_ohm_m2": null}, "structure": {"cell": {"a": 3.578, "c": 8.404}, "sites": [["Zr", "1a", 0, 0, 0], ["Zr", "1b", 0.5, 0.5, 0.4836], ["Si", "2c", 0.5, 0, 0.7408], ["Se", "1a", 0, 0, 0.3591], ["S", "1b", 0.5, 0.5, 0.106]], "relaxed_in": "r²SCAN", "starting_structure": "a calculated one from the Open Quantum Materials Database"}, "ground_state": {"method": "r²SCAN", "program": "dft", "energy_above_hull_meV_per_atom": 10, "magnetic_order": "none"}, "notes_on_the_results": {"notes": ["The sums over the Fermi surface are at 300 K, without spin–orbit coupling. The plasma frequency is Drude's, unscreened. All electrons are taken to have one mean free path λ, which isn't calculated. Correlations that make electrons heavier are left out. The figures below failed a check, so they are only a guide, and aren't given as values.", "The plasma frequency is 2.25 eV in the ab plane and 0.97 along c, with a root mean square of 1.92. The root-mean-square velocity is 5.36 × 10⁵ m/s. On their own k-mesh, these sums have 0.088 states per eV and atom at the Fermi level.", "The resistivity times λ is 60.2 × 10⁻¹⁶ Ω m² in the ab plane and 200 along c, with a harmonic mean of 78.5.", "These figures aren't quite converged: between the two densest k-meshes that were used, the lowest, the middle and the highest plasma frequency differ by 0.01, 0.10 and 0.10 eV, and their root mean square by 4%.", "These figures fail our check of the slopes at some points, where the interpolated ones are about 7% too shallow."]}, "run_times": {"this_property": ["r²SCAN single point with band energies, 8 runs (6 atoms, 384 k-points): from 14 s (bands at 75 k-points) to 23 s (bands at 320 k-points) on 4 vCPUs (AMD EPYC), summing to 2.6 min.", "r²SCAN single point with band energies, 13 runs (6 atoms, 384 k-points): from 9 s (bands at 455 k-points) to 30 s (bands at 2,711 k-points) on 16 vCPUs (AMD EPYC), summing to 4.6 min.", "BoltzTraP2, band interpolation and Boltzmann transport, 5 runs (6 atoms): from 4 s (2 bands, 75 irreducible k-points) to 66 s (3 bands, 2,888 irreducible k-points) on 4 vCPUs (AMD EPYC), summing to 90 s.", "BoltzTraP2, band interpolation and Boltzmann transport, 2 runs (6 atoms, 3 bands): 4.8 min (8,019 irreducible k-points) and 27 min (16,269 irreducible k-points) on 32 vCPUs.", "Together these used 18 vCPU-hours."]}}